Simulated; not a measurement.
{"material": "amorphous Al₅₇Si₃₄Sc₉ oxide", "family": "silicate, aluminate and oxynitride glasses", "design": {"Al": 57, "Mg": 0, "Sr": 0, "La": 0, "Y": 0, "Sc": 9, "Ta": 0, "Ti": 0, "nitrogen": 0}, "nominal_atomic_percent": {"Al": 21.35, "Si": 12.73, "Sc": 3.37, "O": 62.55}, "method": "A learned potential (a NEP fitted to r²SCAN) cooled 16 melts of about 400 atoms from 3558 K at 7 K/ps in LAMMPS. Anions were kept from pairing in the melts, and any percentage of N in the name is of the anions. The densities and neighbours are the potential's, at 300 K, over the 16 that stayed amorphous. The mean coordination counts the anions around a cation, which lie within 2.4 Å of Al, 2.75 Å of Sc and 2.1 Å of Si. The neighbours are counted in the same way. The rest are means over small cells, which the potential quenched faster. r²SCAN in the DFT code relaxed the atoms without spin, in a cell whose volume the potential had set, and HSE06 was run on the result. A gap lies between a cell's highest filled and lowest empty levels at Γ, so tail and defect states count. The formation energy is from the elements' crystals and O₂ and N₂ molecules, with no correction. The quench is many orders of magnitude faster than any real melt's, and the glass has no hydrogen or pores, so a deposited film may be denser or lighter. This composition may crystallise or unmix when it is really melted.", "check_against_measurements": {"summary": "This method's density was compared with 56 measurements on bulk silicate, aluminate and oxynitride glasses, of which 23 were new after the potential's last refit. It was 4% low on average and 11% low at worst, in the only glass with Ta, and a change between two glasses was off by 3.7% (root mean square). Only one glass had Ti, and every one with nitrogen also had Mg, Sr, Sc, Y or La. The number density is the same quantity over the known mean mass, so it has the same errors. No deposited film was compared, and nor was any gap, formation energy or coordination number.", "properties": {"density": {"bar": "met", "least_change_taken_as_resolved": "8%"}, "number density": {"bar": "met", "least_change_taken_as_resolved": "8%"}}}, "density_g_per_cm3": {"mean": 2.725, "standard_error": 0.017}, "atoms_per_nm3": {"mean": 78.664, "standard_error": 0.484}, "mean_coordination": {"mean": 4.364, "standard_error": 0.012}, "formation_energy_ev_per_atom": {"mean": -3.093, "standard_error": 0.005}, "r2scan_gap_ev": {"mean": 4.442, "standard_error": 0.163}, "hse06_gap_ev": {"mean": 5.696, "standard_error": 0.123}, "each_glass_density_g_per_cm3": [2.745, 2.558, 2.674, 2.711, 2.751, 2.709, 2.786, 2.798, 2.799, 2.688, 2.781, 2.625, 2.771, 2.727, 2.679, 2.79], "neighbours": {"Al": {"O": {"number": 4.354, "distance_angstrom": 1.816}}, "Sc": {"O": {"number": 5.769, "distance_angstrom": 2.178}}, "Si": {"O": {"number": 4.01, "distance_angstrom": 1.632}}}, "small_cells": {"asked": 6, "relaxed": 6, "with_hse06": 6, "whose_relaxation_ended_early": 0, "with_crystalline_order": 0}, "run_times": ["a learned potential's quench at 7 K/ps in LAMMPS, 4 melts to a run, 4 runs (398 to 403 atoms): 3,480 to 5,229 s each on 4 vCPUs (AMD EPYC, Intel Xeon).", "a learned potential's quench of 6 small cells in LAMMPS (80 atoms): 255 s on 4 vCPUs (AMD EPYC).", "r²SCAN relaxation, 6 runs (80 to 83 atoms): 16 to 35 s each on 16 vCPUs (AMD EPYC).", "r²SCAN single point, 6 runs (80 to 83 atoms): 5 to 15 s each on 16 vCPUs (AMD EPYC, Intel Xeon).", "HSE06 single point, 6 runs (80 to 83 atoms): 10 to 22 s each on 16 vCPUs (AMD EPYC, Intel Xeon)."]}